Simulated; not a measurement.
{"guest": "B", "face": "C49-TiSi₂(021)", "about": "B in place of Ti, from the face inwards. That bears on whether it gathers at the face of a growing film of TiSi2, or is buried in it. The face was cut from the crystal with a = 3.54, b = 13.59, c = 3.57 Å, with Si outermost. By rev-vdW-DF2's static energies this ending would take up more Si even at the film's Si-poor limit, so the real face would probably be partly covered.", "method": "Plane-wave PAW DFT in VASP 6.6.1, with its usual datasets at 450 eV. rev-vdW-DF2 made the structures, from the proposals of the learned potential PET-MAD. RPBE, BEEF-vdW and r²SCAN+rVV10 are single points on those, with all lengths scaled to each one's own lattice. The face is an ideal one, in a small cell with no other defect, and energies are electronic unless they say otherwise. The slab is Ti24Si48, 11.8 Å thick with its lowest 24 atoms held, in a cell of 0.81 nm² by 25.3 Å. Its k-mesh is 2×2 shifted for structures and 4×4 shifted for energies, which are extrapolated from a Gaussian smearing of 0.2 eV, and have a dipole correction. The slab's runs have no spin, and each state was tested for a magnet from one start in rev-vdW-DF2. Against rev-vdW-DF2's, lengths are +0.8% in RPBE, -0.1% in BEEF-vdW, -0.4% in r²SCAN+rVV10. The guest is counted from BH3 less 3/2 H2, in the gas, and the atom that it replaces from solid Ti, which needn't be in equilibrium with this compound.", "search": "One Ti atom was replaced in each of 4 of its planes. At each site, PET-MAD relaxed 32 starts up to 1.5 Å off the site, and DFT the lowest one or two that stayed within 2.4 Å of it and left the other atoms on theirs. Any structure in which whole planes of the film had slid was set aside, even if lower, since these values are for the unfaulted film. The guest may be lower between the atoms, on top of the face, or where a neighbour has filled the site, none of which is sought here, and nor is any barrier.", "known_errors": ["Our check against measurements, mostly quoted ones, had only lone atoms in pure metals, with no halogen and only two on a lattice site. It added the interstitials' zero-point energies. For the deepest H's energy against the enthalpy of solution in the bulk, in 14 cases (H), rev-vdW-DF2 was off by a mean 0.11 eV (24% of their mean size), and by 21% in the changes between them, which met our mark. The first figure is 42% in RPBE, 52% in BEEF-vdW and 23% in r²SCAN+rVV10. For the face's state against the deepest, beside the enthalpy of segregation, in 15 cases (C, S, Si and H), rev-vdW-DF2 was off by a mean 0.29 eV (23% of their mean size), and by 56% in the changes between them, which missed our mark. The first figure is 25% in RPBE, 25% in BEEF-vdW and 30% in r²SCAN+rVV10. Those on a lattice site were off by 0.70 eV (50%) and 0.75 eV (79%), against measurements that we had marked beforehand as weak.", "In random samples, the differences between a case's states and tops moved by a mean 0.01 eV (1% of their mean size) and at most 0.10 eV, in 174 cases, with two more k-points each way in rev-vdW-DF2. Lone atoms' formation energies then moved by a mean 0.01 eV (1% of their mean size) and at most 0.14 eV, in 171 cases. The Bader charges' grid wasn't tested.", "Our DFT code, a second code with its own datasets, differed on the energies between states and tops by a mean 0.02 eV (1% of their mean size) and at most 0.14 eV, in 122 cases, and in r²SCAN+rVV10 by a mean 0.02 eV (1% of their mean size) and at most 0.15 eV, in 122 cases. It didn't repeat the formation energies.", "On lattice sites, a larger slab moved those differences in rev-vdW-DF2 by a mean 0.11 eV (13% of their mean size) and at most 0.53 eV, in 18 cases, and the formation energies by a mean 0.09 eV (5% of their mean size) and at most 0.59 eV, in 20 cases.", "Between the atoms, a larger slab moved those differences in rev-vdW-DF2 by a mean 0.08 eV (4% of their mean size) and at most 0.37 eV, in 9 cases, and the formation energies by a mean 0.05 eV (4% of their mean size) and at most 0.20 eV, in 9 cases.", "With three times the starts, on the same potential, 1 of 119 states and 1 of 15 tops were new or over 0.05 eV lower."], "sites": [{"site_under_the_outermost_atoms_Å": 1.0, "the_guest_lies": "beside or over the vacancy, rather than in it", "formation_energy_eV": {"rev-vdW-DF2": 2.1, "RPBE": 2.21, "BEEF-vdW": 2.22, "r²SCAN+rVV10": 2.34, "range": "0.24 eV, 11% of their mean size", "signs": "agree"}, "energy_over_that_at_4.5_Å_eV": {"rev-vdW-DF2": -0.93, "RPBE": -0.96, "BEEF-vdW": -1.08, "r²SCAN+rVV10": -1.02, "range": "0.15 eV, 15% of their mean size", "signs": "agree"}, "in_rev-vdW-DF2": {"move_off_the_site_Å": 0.98, "height_over_the_clean_face's_outermost_atoms_Å": -1.12, "nearest_neighbours_Å": {"Si": [2.03, 2.13, 2.13, 2.19, 2.2, 2.28]}, "bader_charge_e": -1.6, "largest_move_of_a_film_atom_Å": 1.23, "it_and_its_neighbours_Å": "B 0.00 0.00 -1.12; Si -1.54 1.06 -0.33; Si 0.27 1.99 -1.83; Si -1.76 -0.96 -1.83; Si 0.63 -1.86 -0.14; Si 1.97 0.05 -0.14; Si 0.10 -0.08 -3.40"}}, {"site_under_the_outermost_atoms_Å": 1.3, "the_guest_lies": "beside or over the vacancy, rather than in it", "formation_energy_eV": {"rev-vdW-DF2": 2.25, "RPBE": 2.36, "BEEF-vdW": 2.43, "r²SCAN+rVV10": 2.54, "range": "0.29 eV, 12% of their mean size", "signs": "agree"}, "energy_over_that_at_4.5_Å_eV": {"rev-vdW-DF2": -0.78, "RPBE": -0.82, "BEEF-vdW": -0.87, "r²SCAN+rVV10": -0.82, "range": "0.09 eV, 11% of their mean size", "signs": "agree"}, "in_rev-vdW-DF2": {"move_off_the_site_Å": 1.5, "height_over_the_clean_face's_outermost_atoms_Å": -0.19, "nearest_neighbours_Å": {"Si": [1.97, 2.03, 2.03], "Ti": [2.38]}, "bader_charge_e": -1.44, "largest_move_of_a_film_atom_Å": 1.43, "it_and_its_neighbours_Å": "B 0.00 0.00 -0.19; Si 0.66 1.83 0.08; Si 0.70 -1.86 -0.59; Si -1.63 -1.18 0.08; Ti -1.76 1.34 -1.05"}}, {"site_under_the_outermost_atoms_Å": 4.2, "the_guest_lies": "beside or over the vacancy, rather than in it", "formation_energy_eV": {"rev-vdW-DF2": 3.29, "RPBE": 3.46, "BEEF-vdW": 3.54, "r²SCAN+rVV10": 3.67, "range": "0.38 eV, 11% of their mean size", "signs": "agree"}, "energy_over_that_at_4.5_Å_eV": {"rev-vdW-DF2": 0.26, "RPBE": 0.29, "BEEF-vdW": 0.24, "r²SCAN+rVV10": 0.31, "range": "0.07 eV, 25% of their mean size", "signs": "agree"}, "in_rev-vdW-DF2": {"move_off_the_site_Å": 1.47, "height_over_the_clean_face's_outermost_atoms_Å": -2.88, "nearest_neighbours_Å": {"Si": [1.96, 1.96, 2.0], "Ti": [2.24]}, "bader_charge_e": -1.62, "largest_move_of_a_film_atom_Å": 0.18, "it_and_its_neighbours_Å": "B 0.00 0.00 -2.88; Si -0.69 -1.76 -2.36; Si 1.40 1.26 -2.36; Si -1.58 1.09 -3.46; Ti -0.83 0.57 -0.89"}}, {"site_under_the_outermost_atoms_Å": 4.5, "the_guest_lies": "beside or over the vacancy, rather than in it", "formation_energy_eV": {"rev-vdW-DF2": 3.03, "RPBE": 3.18, "BEEF-vdW": 3.3, "r²SCAN+rVV10": 3.36, "range": "0.33 eV, 10% of their mean size", "signs": "agree"}, "in_rev-vdW-DF2": {"move_off_the_site_Å": 1.91, "height_over_the_clean_face's_outermost_atoms_Å": -2.61, "nearest_neighbours_Å": {"Si": [2.08, 2.17, 2.17, 2.32, 2.32], "Ti": [2.49]}, "bader_charge_e": -1.03, "largest_move_of_a_film_atom_Å": 1.27, "it_and_its_neighbours_Å": "B 0.00 0.00 -2.61; Si 0.30 -0.21 -0.56; Si 1.87 0.68 -3.48; Si 0.03 -1.99 -3.48; Si -2.21 -0.45 -3.14; Si -0.36 2.23 -3.14; Ti -1.74 1.20 -1.29"}}], "doubts": ["Some of these results are doubtful; see the notes after them."], "notes_on_the_results": {"doubts": ["The state at 1.0 Å has one of the film's atoms 1.2 Å off its site, so its energy includes that rearrangement.", "The state at 1.0 Å isn't the lowest that was found. A structure with one of the film's atoms moved by over 1.5 Å lies 0.30 eV lower, in rev-vdW-DF2 on the structures' mesh, and such structures weren't sought for themselves.", "The state at 1.3 Å has one of the film's atoms 1.4 Å off its site, so its energy includes that rearrangement.", "The state at 1.3 Å isn't the lowest that was found. A structure with one of the film's atoms moved by over 1.5 Å lies 0.15 eV lower, in rev-vdW-DF2 on the structures' mesh, and such structures weren't sought for themselves.", "The state at 4.2 Å isn't the lowest that was found. A structure with one of the film's atoms moved by over 1.5 Å lies 0.19 eV lower, in rev-vdW-DF2 on the structures' mesh, and such structures weren't sought for themselves.", "The state at 4.5 Å has one of the film's atoms 1.3 Å off its site, so its energy includes that rearrangement."]}, "run_times": ["rev-vdW-DF2 single points on a crystal at several volumes in VASP, 2 runs (2 to 6 atoms): 539 to 1,139 s each on 16 vCPUs (AMD EPYC).", "RPBE single points on a crystal at several volumes in VASP, 2 runs (2 to 6 atoms): 63 to 303 s each on 16 vCPUs (AMD EPYC, Intel Xeon).", "BEEF-vdW single points on a crystal at several volumes in VASP, 2 runs (2 to 6 atoms): 542 to 1,017 s each on 16 vCPUs (AMD EPYC).", "r²SCAN+rVV10 single points on a crystal at several volumes in VASP, 2 runs (2 to 6 atoms): 160 to 1,072 s each on 16 vCPUs (AMD EPYC).", "a search with the learned potential PET-MAD, 5 runs (72 atoms): 45 to 99 s each on 16 vCPUs (AMD EPYC).", "rev-vdW-DF2 relaxation of a slab in VASP, with the learned potential PET-MAD choosing the steps, 12 runs (72 atoms): 470 to 1,039 s each on 16 vCPUs (AMD EPYC, Intel Xeon).", "rev-vdW-DF2 single point on a slab in VASP, with Bader's charges by critic2, 6 runs (72 atoms): 879 to 1,692 s each on 16 vCPUs (AMD EPYC, Intel Xeon).", "RPBE, BEEF-vdW and r²SCAN+rVV10 single points on a slab in VASP, 5 runs (72 atoms): 3,145 to 7,626 s each on 16 vCPUs (AMD EPYC, Intel Xeon).", "rev-vdW-DF2 test for spin in VASP, 5 runs (72 atoms): 916 to 1,586 s each on 16 vCPUs (AMD EPYC, Intel Xeon).", "rev-vdW-DF2 relaxation of a molecule, and its single points in four functionals, in VASP, 2 runs (2 to 4 atoms): 132 to 462 s each on 16 vCPUs (AMD EPYC)."]}